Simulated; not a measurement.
{"formula": "LaOF", "space_group": "P4/nmm", "property": "point defect", "of": {"defect": "interstitial La"}, "method": {"name": "r²SCAN supercell at one k-point, searched from several starting structures in PBEsol, corrected for its size, and set against HSE06's band edges", "program": "VASP 6.6.1, with our DFT code for the band edges and the permittivity, and pydefect 0.10.1 for the correction", "known_error": "This sort of defect wasn't checked systematically, but donors' levels deeper than 0.1 eV were 0.4 eV from measured ones on average, and anion vacancies' 0.6 eV; formation energies were 0.5 eV off for Schottky and Frenkel pairs, nearly all in halides, and a like calculation of neutral oxygen vacancies was 0.8 eV off."}, "notes": ["Charges from +3 to −1 were calculated, in a supercell of 48 atoms whose images lie 10.0 Å apart. There, at one mean-value k-point, away from Γ, VASP relaxed twelve defect structures with PBEsol, and then, with r²SCAN, the best at each charge that the defect held. A relaxation stops, often at its first step in the second functional, once it is predicted to gain under 4 meV more in the first or 8 meV in the second, and that gain is counted. One that runs out of steps may have up to 50 meV left. The size correction (after Kumagai and Oba) uses a static permittivity of 11.1 to 15.7 by axis.", "The remaining notes are on the crystal's structure and ground state.", "The gap in r²SCAN is typically 20 to 30% too narrow, by our tests."], "caution": "Some of these results are doubtful; see the notes after them.", "structure": {"origin_choice": 2, "cell": {"a": 4.076, "c": 5.827}, "sites": [["La", "2c", 0.25, 0.25, 0.2156], ["O", "2a", 0.75, 0.25, 0], ["F", "2b", 0.75, 0.25, 0.5]], "relaxed_in": "r²SCAN", "starting_structure": "a calculated one from the Materials Project"}, "values": {"host_band_gap_eV": 6.36, "stable_charges": [3, 2, 1], "further_charges_may_be_stable": true, "transition_levels": [{"charges": "+3/+2", "above_valence_band_eV": 3.51, "below_conduction_band_eV": 2.86}, {"charges": "+2/+1", "above_valence_band_eV": null, "below_conduction_band_eV": null}], "formation_energy_with_fermi_level_at_valence_band_top_eV": {"+3": -7.69, "+2": -4.18, "+1": null}, "formation_energy_with_fermi_level_in_mid_gap_eV": 1.86, "growth_for_these_energies": {"favours_the_defect": "most", "chemical_potentials_from_elements_at_0_K_eV": {"La": 0.0}, "in_equilibrium_with": ["elemental La"]}, "opposite_growth": {"chemical_potentials_from_elements_at_0_K_eV": {"La": -8.04}, "in_equilibrium_with": ["O₂ gas at 1000 K and 1 bar", "solid LaF₃ from the Materials Project"], "adds_to_formation_energy_eV": 8.04}, "unpaired_electrons": {"+3": 0, "+2": 1, "+1": 2}, "capture_of_a_carrier": {"charge_before": 2, "captures": "hole", "zero_phonon_line_eV": 3.51, "relaxation_energy_eV": 0.73, "mean_phonon_energy_meV": 53, "huang_rhys_factor": 13.7, "classical_barrier_to_nonradiative_capture_eV": 2.64, "emission_peak_if_radiative_eV": 2.78, "emission_width_at_300_K_eV": 0.53}}, "ground_state": {"method": "r²SCAN", "program": "our DFT code", "energy_above_hull_meV_per_atom": 0, "magnetic_order": "none"}, "notes_on_the_results": {"notes": ["Aligned by the mean electrostatic potential, HSE06's valence-band top lies 0.66 eV below r²SCAN's, and its conduction-band bottom 0.63 eV above r²SCAN's, whose gap is 5.08 eV with the supercell's settings. Unless it is said below, a deep level stays put while those edges move, so its depth changes by that edge's shift.", "At a charge of +3, it has 4 O at 2.40 to 2.45 Å and 4 F at 2.47 Å. At a charge of +2, with one unpaired electron and 69% of the atoms' spin on two La, it has 4 O at 2.47 Å, 4 F at 2.50 Å and 1 La at 2.99 Å. At a charge of +1, with two unpaired electrons and 45% of the atoms' spin on one La, it has 4 O at 2.52 Å, 4 F at 2.53 Å and 1 La at 3.01 Å. At a charge of 0, with one unpaired electron and 67% of the atoms' spin on two La, it has 4 O at 2.51 Å, 4 F at 2.55 Å and 1 La at 2.98 Å. At a charge of −1, it has 4 O at 2.51 Å, 4 F at 2.56 Å and 1 La at 2.98 Å.", "At a charge of +2 the defect can capture a hole from the valence-band top, which frees 3.51 eV. The atoms then move, by 1.7 amu^½ Å in mass-weighted distance, and give 0.73 eV to phonons, so the emission peaks at 2.78 eV. Of that relaxation, 0.41 eV is the correction for the cell's size, mostly for the ions' polarisation beyond it. The motion and its forces are only those within the cell. By the forces that set off that motion, the phonons' mean energy is 53 meV, and so the Huang–Rhys factor is 14. That makes the band 0.46 eV wide at half its height in the cold, and 0.53 eV at 300 K. The two states' parabolas cross 2.6 eV up, which is the classical barrier to capture without light. Any error in HSE06's gap passes into these energies. Stiff modes rule the phonons' mean energy, so the Huang–Rhys factor is a lower bound. The hole is taken from its band's edge, though by this method it first traps itself in this crystal, by 0.68 eV, which would lower the zero-phonon line by as much. In our tests in GaN, this method's emission peaks were 0.15 to 0.9 eV too low.", "Where La has a partly filled d or f shell, its levels are less sure, since r²SCAN misplaces such a shell. Much of the conduction-band bottom lies on La, whose 4f levels r²SCAN misplaces, so the defect's levels are less sure than usual.", "At a charge of +1 the electron settles on La, whose empty 4f levels r²SCAN puts too low, so that charge's energy and levels aren't settled. Whether a charge more negative than +1 is stable isn't known, since that turns on an energy that this method can't give.", "These numbers aren't settled, and are only for information. With the Fermi level at the valence-band top, the formation energy came out at −0.33 eV at a charge of +1, 4.51 eV at 0 and 9.55 eV at −1. Counted from the valence-band top, the runs put the level (+2/+1) at 3.85 eV, the level (+1/0) at 4.84 eV and the level (0/−1) at 5.04 eV.", "F₂ and O₂ are taken as no richer than at 1000 K and 1 bar, and all else is at 0 K. With the Fermi level less than 2.56 eV above the valence-band top its energy is below zero, so it would form until it had pushed the Fermi level back.", "The size correction reaches 2.9 eV, so the energy at a charge of +3 and +2 is less sure. Each charge's spin was chosen in PBEsol, at a k-point that splits degenerate levels, so a higher one may be the true one. Only its likeliest places were calculated, so a lower one may have been missed. Only the nearest neighbours are listed, so longer bonds may be left out. HSE06 often makes so wide a gap too narrow, by a few tenths of an eV or, in the widest, by over 2 eV, so levels may lie further from one edge or both than is given, and one just inside the true gap may be missed. The edges' error also passes into the formation energies of charged states, and of those with a shallow or localised carrier."]}, "run_times": {"this_property": ["Our DFT code, r²SCAN single point (6 atoms, 96 k-points): 8 s on 4 vCPUs (Intel Xeon).", "Our DFT code, HSE06 single point with band energies (6 atoms, 64 k-points, bands at 4 k-points): 23 s on 16 vCPUs (AMD EPYC).", "Our DFT code, r²SCAN single point with band energies (6 atoms, 245 k-points, bands at 4 k-points): 9 s on 4 vCPUs (Intel Xeon).", "Our DFT code, r²SCAN DFPT Γ-point phonons, permittivity and Born charges with their ground state (6 atoms, 96 k-points, further k-points of its own for the field's response): 34 s on 4 vCPUs (Intel Xeon).", "pydefect, finite-size charge corrections, 17 runs: 2 to 3 s each on 4 vCPUs (AMD EPYC), summing to 41 s.", "Its runs, timed or not, include those on the perfect crystal, and any on an element, but not those behind its hull of competing phases."]}}